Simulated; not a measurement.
{"what": "One Cl atom of 5 eV hits a rearranged form of amorphous Si₃N₄ with F and NH, along the normal, as an ion from a plasma would", "aimed_at": "point 1 of an evenly scattered sequence", "series": "Other records change one of the energy, the projectile, the angle, the aim and the surface.", "method": "Born–Oppenheimer dynamics on r²SCAN forces from plane-wave PAW DFT in VASP, at a cutoff of 400 eV, with the PAW files Si_GW, N_GW_new, H_GW, F_GW_new and Cl_h, the Γ point, Gaussian smearing of 0.08 eV and no dipole correction. Our script moved the atoms by velocity Verlet, with a varying time step. The slab was relaxed in r²SCAN, to forces of 0.02 eV/Å, and starts at rest, with no thermal or zero-point motion. The Cl arrives as a neutral atom with 5 eV far from the surface, and stands for an ion that has been neutralised on its way in. It starts spin-polarised, and the total spin is free to change. The atoms at the slab's back are on weak springs, with friction and a mass of at least 16 daltons, so that they take up the shock as a deep solid would. Atoms over 6.1 Å to the side of the first contact have a weaker friction, which takes up what would have spread sideways, unless the projectile has touched them or they're off their sites. Spin-polarised states are tried as atoms come loose. They're also tried every 70 steps while a bond is broken. From 249 fs on, up to 32 more trials come every four steps while a recoil of B, C, N, O, S, Se, Mo or W that has been torn from its bonds has no moment, or has come back with a high spin (when a lower one is tried), and up to 20 of them every ten steps while a bond is broken and there's no spin. A torn recoil counts as loose. If a trial's state is lower, and the atom or group that gains the moment is loose, that gets the difference back as motion, having been pulled back by too high a state. Otherwise the difference is lost. Whatever comes clear of the slab is taken out of the cell, and its energy is corrected for the rest of its way by calculating it and the slab apart. The run ends 60 fs after the last atom had 1 eV or was on its way out, or at a limit of time or steps. It goes on for up to 510 fs after the hardest collision while a halogen, or a projectile heavier than He, is driven in and most of the energy is potential, since it may then rebound. If a bond has changed, an atom other than H is over 2 Å from its place, or the slab has gained or lost an atom, it's then relaxed with its back held, which is a sudden quench. In the energy's account and the table of steps, what can't get away counts as it was when taken out.", "surface": "The slab was cut from a glass that learned NEP potentials quenched from the melt, and that r²SCAN+rVV10 relaxed to zero stress. Its lower part is held, and the cut bonds there are capped with H. The learned PET-MAD-S 1.6 annealed both the glass and the slab's top, and r²SCAN+rVV10 then chose among several forms. This is one patch of 1.2 nm² of one glass, whose sites differ from each other and from other patches'. Its top has tetrahedra that share an edge, which may be unusually reactive. All that, and any count in its name, describes the surface as it was first made. A further search with nothing added, on learned potentials and then in DFT, found a rearranged form, which is the start here. Its energy against the first, in eV a cell, is -0.44 in r²SCAN+rVV10, -0.82 in RPBE and -0.46 in rev-vdW-DF2. Back bonds broken: 2 Si–N. New ones: 2 Si–N. Pairs of tetrahedra that share an edge, which may be unusually reactive: 6, against 5 at first. A real surface needn't have this form. For this impact it was repeated sideways, to 2 times the area. The cell is Si₆₂N₈₂F₁₀H₃₆, over 233 Å², and 8.8 Å thick. Here only 54 atoms count as its back, and the rest are free.", "known_errors": "This is one trajectory, and no yield or mean. The first collision changes smoothly with the aim and the energy, but what leaves and what damage stays can change wholly with a shift of a few tenths of an Å, as a real surface's vibrations would bring. The surface is undamaged, where one under a plasma is soon disordered. The electrons stay in their ground state, so an ion's neutralisation energy and any heating of the electrons are left out. Along the part of its path that lies no more than 1 Å outside the slab, Lindhard and Scharff's formula puts the projectile's loss to them at 0.4 eV (7% of its energy), which is only a rough guide for so slow an atom, and ignores the slab's gap, which should lessen it. The usual cells' sizes and frictions were tested with the learned potential NEP89 and a ZBL repulsion, on 780 impacts of Ar at 25 to 75 eV on 13 surfaces, against cells of about 800 to 1,500 atoms, which for the amorphous ones were wider but no deeper. The projectile's fate was the same in 97%, and the energy that it kept differed by a mean 0.4% of the impact's. Where either cell lost an atom off its top, both lost as many in about 70%. The counts of broken bonds differed by 28% of their mean. This sort of impact hasn't been checked against measurements.", "doubts": ["Some of these results are doubtful; see the notes after them."], "depths": "Depths count down from the host's top, which is the highest atom of its own elements in the slab at rest, outside any loose molecule, and are negative above that. Bonds are judged by distance.", "first_atoms_near_the_line_of_flight_in_r²SCAN": [{"atom": "H", "depth_Å": -0.65, "off_the_line_by_Å": 1.77, "bonded_to": "1 N", "its_shortest_bond_Å": 1.01, "Bader_charge_e": 0.51}, {"atom": "N", "depth_Å": 0.0, "off_the_line_by_Å": 1.3, "bonded_to": "2 Si and 1 H", "its_shortest_bond_Å": 1.01, "Bader_charge_e": -2.01}, {"atom": "Si", "depth_Å": 1.37, "off_the_line_by_Å": 0.42, "bonded_to": "4 N", "its_shortest_bond_Å": 1.68, "Bader_charge_e": 3.08}, {"atom": "N", "depth_Å": 0.98, "off_the_line_by_Å": 1.44, "bonded_to": "2 Si and 1 H", "its_shortest_bond_Å": 1.02, "Bader_charge_e": -2.07}], "outcome_in_r²SCAN": "The Cl is reflected, but lacks 0.11 eV along the normal to get away, and so would fall back and probably bond, which wasn't followed. Nothing else leaves within 453 fs. No bond is left broken or new.", "the_trajectory_in_r²SCAN": {"fs": 453, "steps": 316, "the_projectile's_greatest_depth_Å": -0.27, "its_closest_approaches_Å": {"F": 2.81, "H": 1.99, "N": 1.96, "Si": 2.07}, "what_came_clear": [{"what": "Cl", "through": "the top", "clear_after_fs": 393, "lacks_along_the_normal_to_get_away_eV": 0.11, "kinetic_energy_sideways_eV": 0.04, "cost_of_the_rest_of_its_way_when_taken_out_eV": 0.22}], "greatest_kinetic_energy_of_one_of_the_slab's_atoms_eV": {"Si": {"in_the_trajectory": 0.23, "from_a_head-on_collision_of_two_free_atoms": 4.93}, "N": {"in_the_trajectory": 1.06, "from_a_head-on_collision_of_two_free_atoms": 4.06}, "F": {"in_the_trajectory": 0.17, "from_a_head-on_collision_of_two_free_atoms": 4.54}, "H": {"in_the_trajectory": 0.49, "from_a_head-on_collision_of_two_free_atoms": 0.54}}, "where_the_energy_is_at_the_end_eV": {"the_motion_of_all_that_left": 0.15, "the_motion_of_all_that_stayed": 1.22, "potential_energy": 0.97, "taken_up_by_friction": 2.71, "lost_by_the_total's_error": -0.05}, "some_steps": {"columns": ["fs", "the projectile's depth, Å", "its kinetic energy, eV", "its nearest atom, Å", "the slab's kinetic energy, eV", "the potential energy, eV"], "rows": [[1.3, -3.13, 5.21, "H 3.05", 0.0, -0.21], [13.3, -2.49, 5.38, "H 2.50", 0.02, -0.4], [25.3, -1.83, 5.24, "H 2.22", 0.09, -0.3], [38.8, -1.18, 3.3, "N 1.96", 0.67, 1.06], [40.3, -1.12, 3.03, "N 1.97", 0.81, 1.19], [58.3, -0.61, 0.96, "H 2.03", 1.73, 2.33], [96.0, -0.38, 0.29, "Si 2.27", 1.63, 3.05], [136.5, -0.29, 0.16, "H 2.22", 1.67, 2.91], [207.4, -0.86, 0.71, "H 2.33", 2.16, 1.27], [242.6, -1.4, 0.43, "H 2.29", 1.59, 1.79], [283.3, -1.89, 0.23, "H 2.98", 1.8, 1.48], [364.8, -2.67, 0.17, "F 3.25", 1.23, 1.54], [405.3, null, null, null, 1.35, 1.16], [445.8, null, null, null, 1.07, 1.17]]}}, "the_hardest_collision": {"about": "The step with the greatest force on the projectile, before anything had left. Its potential energy counts from the slab at rest and the projectile far away, and is a single point in each method on r²SCAN's structures.", "fs": 40.3, "depth_Å": -1.12, "nearest_atom": "N", "distance_Å": 1.97, "r²SCAN_force_eV_per_Å": 5.6, "the_projectile's_kinetic_energy_eV": 3.03, "potential_energy_eV": {"r²SCAN": 1.18, "r²SCAN+rVV10": 1.05, "PBEsol": 0.79, "RPBE": 1.49}, "the_methods'_spread": "0.70 eV, which is 14% of the impact's energy"}, "starting_structure": {"about": "36 atoms at and beneath the first contact, relaxed in r²SCAN. All places are in Cartesian Å, with x and y from the aim, and z from the host's top. The line of flight crosses x = y = 0 at z = 2.67.", "cell": [[-10.136, 10.854, 0.0], [-11.321, -10.854, 0.0], [0.0, 0.0, 22.8]], "r²SCAN_gap_on_these_k-points_eV": 4.48, "atoms": ["H 1.49 -0.95 0.65", "F 1.66 3.99 0.63", "N 1.28 -0.20 0.00", "F 1.65 -3.77 -0.33", "F -3.66 -1.54 -0.37", "H -2.06 2.84 -0.58", "N 3.06 2.09 -0.68", "H -1.74 0.68 -0.75", "Si 2.14 3.57 -0.82", "Si -4.23 2.18 -0.97", "N -1.41 -0.26 -0.98", "H -1.80 -3.53 -0.99", "Si 2.36 0.56 -1.05", "N -2.57 2.37 -1.32", "Si 0.22 -0.36 -1.37", "Si -2.55 -1.38 -1.52", "N -1.79 -2.87 -1.76", "Si 1.78 -4.44 -1.78", "N 0.68 3.47 -1.82", "Si 4.31 1.95 -1.86", "N 3.39 -0.63 -1.93", "N 1.11 0.87 -2.20", "N 0.69 -1.73 -2.31", "N 0.16 -4.61 -2.41", "Si -0.39 -2.98 -2.75", "N 2.69 -3.32 -2.77", "Si -2.07 2.64 -2.95", "Si 2.30 -1.60 -2.96", "N -3.25 -0.99 -3.03", "Si 0.71 2.27 -3.12", "N 3.44 1.85 -3.31", "N -0.81 1.72 -3.71", "Si -3.72 0.37 -4.04", "N -0.60 -2.65 -4.40", "N 2.69 -0.82 -4.55", "Si -1.13 1.01 -5.31"]}, "notes_on_the_results": {"doubts": ["The Cl that was too slow to get away was taken out all the same, so the slab afterwards lacks it."]}, "run_times": ["r²SCAN relaxation in VASP, 2 runs (190 atoms): 3,212 to 3,741 s each on 32 vCPUs (AMD EPYC, Intel Xeon).", "single points of a free atom or molecule in VASP, in several spin states (r²SCAN) (1 atoms): 28 s on 16 vCPUs (AMD EPYC).", "a leg of a r²SCAN trajectory in VASP, 12 runs (191 atoms): 2,347 to 10,225 s each on 32 vCPUs (AMD EPYC, Intel Xeon).", "single points in VASP (r²SCAN, r²SCAN+rVV10, PBEsol, RPBE), 2 runs (190 to 191 atoms): 456 to 831 s each on 32 vCPUs (AMD EPYC, Intel Xeon).", "single points of a free atom or molecule in VASP, in several spin states (r²SCAN, r²SCAN+rVV10, PBEsol, RPBE) (1 atoms): 68 s on 16 vCPUs (AMD EPYC).", "r²SCAN single point in VASP, with Bader's charges by critic2 (190 atoms): 361 s on 32 vCPUs (AMD EPYC)."]}